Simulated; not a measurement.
{"formula": "C8H12I2Se", "space_group": "C2/c", "property": "orbital make-up of the electronic states", "method": {"name": "r²SCAN+rVV10, with Löwdin's projections of the states", "program": "our DFT code", "known_error": "In our tests on 61 crystals, our DFT code and VASP agreed within 0.05 eV on a centre and 1 point on a share nine times in ten, but another choice of orbitals often changes a share by 10 to 60% of itself, and typically moves a centre by 0.1 eV, or by 0.3 for an early metal's d and 0.7 for a metal's p."}, "notes": ["Our DFT code projects the states on free atoms' orbitals, made orthogonal by Löwdin's method, and our own script averages over energy, so counts and shares are approximate.", "A shell's centre is the mean energy of the middle 80% of its filled states, over all its element's atoms, and its marks are the means around their 10% and 90% points. Its count includes its share of the bonds, so a formally empty shell has one too.", "Energies are from the valence-band top, and states are counted down to −12 eV, or −17 for C 2p, Se 4p and I 5p. A shell may have gaps between its marks, so its centre is a mean and needn't be a level. Weight in a distant band can pull a mark far out, and the centre too.", "The shares of the highest filled and the lowest empty state are means over any states that are degenerate with them. Those within 0.3 eV can differ, since a flatter band nearby can outweigh that state.", "The rest of the states lies in shells that aren't named, such as most elements' outer s, or in no orbital, as between the atoms.", "These states are calculated without spin–orbit coupling, which would split I 5p and Se 4p.", "The remaining notes are on the crystal's structure and ground state.", "In a crystal of molecules, the gap in r²SCAN+rVV10 was typically 35 to 45% narrower than by G₀W₀ in our tests."], "values": {"filled_shells": {"C 2p": {"electrons_per_atom": 3.2, "centre_eV": null, "lower_mark_eV": null, "upper_mark_eV": -2.8}, "H 1s": {"electrons_per_atom": 0.7, "centre_eV": -5.58, "lower_mark_eV": -9.7, "upper_mark_eV": -2.7}, "Se 4p": {"electrons_per_atom": 4.0, "centre_eV": -2.27, "lower_mark_eV": null, "upper_mark_eV": -0.3}, "I 5p": {"electrons_per_atom": 5.1, "centre_eV": -1.77, "lower_mark_eV": -4.5, "upper_mark_eV": -1.1}}, "shares_within_0.3_eV_of_the_valence_band_top_percent": {"Se 4p": 81, "I 5p": 8, "C 2p": 7, "H 1s": 1, "the rest": 2}, "shares_within_0.3_eV_of_the_conduction_band_bottom_percent": {"C 2p": 34, "I 5p": 28, "Se 4p": 17, "H 1s": 3, "the rest": 19}, "shares_of_the_highest_filled_state_percent": {"Se 4p": 84, "I 5p": 8, "C 2p": 6, "H 1s": 1, "the rest": 2}, "shares_of_the_lowest_empty_state_percent": {"C 2p": 33, "I 5p": 26, "Se 4p": 22, "H 1s": 2, "the rest": 17}}, "structure": {"cell": {"a": 13.304, "b": 10.221, "c": 7.795, "beta": 96.97}, "sites": [["C", "8f", 0.0173, 0.2252, 0.0196], ["C", "8f", 0.0741, 0.1536, 0.4206], ["C", "8f", 0.0829, 0.305, 0.1545], ["C", "8f", 0.1366, 0.2373, 0.3119], ["H", "8f", 0.0098, 0.2919, 0.5854], ["H", "8f", 0.0496, 0.0647, 0.3503], ["H", "8f", 0.0655, 0.1528, 0.9652], ["H", "8f", 0.1231, 0.1212, 0.5356], ["H", "8f", 0.1378, 0.361, 0.0913], ["H", "8f", 0.1816, 0.3088, 0.3914], ["Se", "4e", 0, 0.4423, 0.25], ["I", "8f", 0.2408, 0.3882, 0.7721]], "relaxed_in": "r²SCAN+rVV10", "starting_structure": "a measured one from the Crystallography Open Database"}, "ground_state": {"method": "r²SCAN+rVV10", "program": "our DFT code", "energy_above_hull_meV_per_atom": 106, "magnetic_order": "none"}, "notes_on_the_results": {"notes": ["Part of C 2p lies far down, among the s bands, which pull its lower mark down to −11.5 eV, and can pull its centre too, which comes out at −5.91 eV, so neither is given as a value.", "Part of Se 4p lies far down, among the s bands, which pull its lower mark down to −6.6 eV, so that isn't given as a value."]}, "run_times": {"this_property": ["Our DFT code, r²SCAN+rVV10 single point with density of states (46 atoms, 36 k-points, 7×7×7 k-mesh for the density of states): 2.0 min on 16 vCPUs (Intel Xeon)."]}}